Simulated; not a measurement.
{"formula": "CaLaCuTe3", "space_group": "Cmcm", "property": "relaxed structure and formation energy", "method": {"name": "r²SCAN+rVV10", "program": "dft"}, "notes": ["A learned potential took the relaxation's first steps, and DFT finished it. No distortion of lower symmetry was looked for, except any that an order of spins or orbitals brings, so the crystal may be unstable against one.", "The values with spin–orbit coupling rest on a further run, with no atom moved. All the others leave it out.", "The hull is built from a list of measured and predicted phases of these elements, in the same method. Most of those were relaxed by a learned potential and then loosely by DFT, which in a few left the potential's cell as it was.", "In our tests the cohesive energies of 22 transition metals missed by 0.4 eV per atom on average, and a compound carries its elements' errors in proportion.", "A label such as Te1 counts that element's sites, in the structure's order.", "Our list of phases has no other structure of this formula, so none was compared.", "r²SCAN+rVV10 puts Cu's and Ag's filled d levels too high, so such a compound's gap is typically 0.6 to 1.1 eV too narrow, and can close.", "With spin–orbit coupling a gap in r²SCAN+rVV10 is usually too narrow, so it needn't be nearer the real one than the gap without."], "structure": {"cell": {"a": 4.329, "b": 14.123, "c": 11.857}, "sites": [["Ca", "4c", 0, 0.243, 0.25], ["La", "4a", 0, 0, 0], ["Cu", "4c", 0, 0.5274, 0.25], ["Te", "4c", 0, 0.9144, 0.25], ["Te", "8f", 0, 0.3509, 0.5824]], "relaxed_in": "r²SCAN+rVV10", "before_relaxation": {"source": "a calculated one from the Open Quantum Materials Database", "space_group": "Cmcm", "cell": {"a": 4.342, "b": 14.212, "c": 11.881}, "sites": [["Ca", "4c", 0, 0.2429, 0.25], ["La", "4a", 0, 0, 0], ["Cu", "4c", 0, 0.529, 0.25], ["Te", "4c", 0, 0.9144, 0.25], ["Te", "8f", 0, 0.3501, 0.5809]]}}, "values": {"formation_energy_eV_per_atom": -1.388, "energy_above_hull_meV_per_atom": 75, "cohesive_energy_eV_per_atom": 4.4, "band_gap_eV": 0.97, "gap_is_direct": false, "least_direct_gap_eV": 1.2, "density_g_per_cm3": 5.73, "volume_Å3_per_atom": 30.2, "magnetic_order": "none", "formation_energy_with_spin_orbit_eV_per_atom": -1.38, "band_gap_with_spin_orbit_eV": 0.82, "least_direct_gap_with_spin_orbit_eV": 1.06, "dimensions_of_bonding": 3, "is_polar": false, "nearest_neighbours_Å": {"Cu–Te": 2.63, "La–Te": 3.17, "Ca–Te": 3.22}, "neighbours": {"Ca": "6 Te (4 at 3.22 and 2 at 3.25 Å) [CaTe₆ trigonal prism]", "La": "6 Te (4 at 3.17 and 2 at 3.20 Å) and 4 Cu at 3.69 Å [LaTe₆ octahedron, angles 86 to 94°]", "Cu": "4 Te (2 at 2.63 and 2 at 2.69 Å) and 4 La at 3.69 Å [CuTe₄ tetrahedron, angles 98 to 113°]", "Te1": "2 Cu at 2.69 Å (107° apart), 2 La at 3.20 Å and 2 Ca at 3.25 Å", "Te2": "1 Cu at 2.63 Å, 2 La at 3.17 Å and 2 Ca at 3.22 Å"}, "shortest_distances_of_other_pairs_Å": {"Ca–Cu": 3.74}, "lowest_mixture_of_other_formulas": [{"formula": "LaTe2", "space_group": "P4bm", "share_of_atoms": 0.5, "formation_energy_eV_per_atom": -1.642, "structure_is_from": "the Materials Project"}, {"formula": "CaTe", "space_group": "Fm-3m", "share_of_atoms": 0.333, "formation_energy_eV_per_atom": -1.927, "structure_is_from": "the Materials Project"}, {"formula": "Cu", "share_of_atoms": 0.167}], "energy_above_that_mixture_meV_per_atom": 75}, "notes_on_the_results": {"notes": ["Through its 6 Te, Ca shares faces with 2 Ca, edges with 2 La and 3 Cu, and corners with 8 La and 2 Cu. Through its 6 Te, La shares edges with 2 Ca, 2 La and 4 Cu, and corners with 8 Ca and 2 La (La–Te–La 136°). Through its 4 Te, Cu shares edges with 3 Ca and 4 La, and corners with 2 Ca and 2 Cu (Cu–Te–Cu 107°).", "The formation energy is relative to fcc Ca, double hcp La, fcc Cu and trigonal Te.", "No moments survive from a start with parallel spins.", "The band gap is indirect, from Γ to the zone-boundary point k = (0, 1, 0). The least direct gap lies at a point near k = (0, 0.83, 0). Here k is in the reciprocal axes of the conventional cell."], "on_the_method": {"known_error": "On compounds with a large volume per atom in our tests, it missed measured formation enthalpies by 0.06 eV per atom and volumes by 1.7% on average. Its competing phases and elements may have used any of our builds. Put on one zero, their energies agreed within 0.13 meV per atom in nine of ten, but about one magnetic run in fifty ended in another state."}}, "run_times": {"relaxation_and_ground_state": ["The learned potential PET-MAD, first guess at the structure, which DFT may not use (12 atoms): 16 s on 4 vCPUs (AMD EPYC).", "r²SCAN+rVV10 single point, 3 runs (12 atoms): from 12 s (24 k-points) to 49 s (108 k-points) on 4 vCPUs (Intel Xeon), summing to 90 s.", "r²SCAN+rVV10 relaxation (12 atoms, 24 k-points, 5 steps): 32 s on 4 vCPUs (Intel Xeon).", "r²SCAN+rVV10 relaxation (12 atoms, 81 k-points, 3 steps): 17 s on 16 vCPUs (Intel Xeon).", "r²SCAN+rVV10 single point with band energies (12 atoms, 24 k-points, bands at 57 k-points): 9 s on 16 vCPUs (AMD EPYC).", "r²SCAN+rVV10 single point with band energies, 2 runs (12 atoms, 24 k-points, bands at 8 k-points): 20 to 24 s each on 4 vCPUs (Intel Xeon).", "r²SCAN+rVV10+SOC single point with band energies, 2 runs (12 atoms, 24 k-points): 19 s (bands at 13 k-points) and 30 s (with a search for the band edges over many further k-points) on 16 vCPUs (Intel Xeon).", "Together these used 32 vCPU-minutes."]}}